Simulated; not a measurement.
{"formula": "Pb2V2O7", "space_group": "P2_1/c", "property": "band gap under pressure", "method": {"name": "r²SCAN, from cells of slightly less and more volume with the shape and atoms relaxed, at 0 K", "program": "dft", "known_error": "In our tests of r²SCAN on nine mostly stiff crystals without moments, the gap's dE/d ln V was on average 1.0 eV from the measured one and its dE/dP 7 meV per GPa, though a soft crystal's error per GPa can be many times that."}, "notes": ["The slopes leave out spin–orbit coupling, which can change them.", "The remaining notes are on the crystal's structure and ground state.", "In our tests on thirteen oxides of pentavalent V, the gap in r²SCAN was from 13% narrower than the measured one to 30% wider, and more often wider."], "values": {"gap_slope_with_pressure_meV_per_GPa": -34.6, "gap_slope_with_log_volume_eV": 1.59, "least_direct_gap_slope_with_log_volume_eV": 1.42, "hydrostatic_bulk_modulus_GPa": 46.0}, "structure": {"cell": {"a": 7.126, "b": 7.177, "c": 13.462, "beta": 106.56}, "sites": [["Pb", "4e", 0.0541, 0.0944, 0.3686], ["Pb", "4e", 0.3314, 0.1817, 0.1572], ["V", "4e", 0.2034, 0.5601, 0.3908], ["V", "4e", 0.3837, 0.6793, 0.0844], ["O", "4e", 0.0019, 0.1921, 0.1604], ["O", "4e", 0.1544, 0.1211, 0.9603], ["O", "4e", 0.2151, 0.5023, 0.0485], ["O", "4e", 0.2736, 0.02, 0.7915], ["O", "4e", 0.2956, 0.673, 0.6559], ["O", "4e", 0.399, 0.09, 0.3464], ["O", "4e", 0.399, 0.7018, 0.4697]], "relaxed_in": "r²SCAN", "starting_structure": "a measured one from the Crystallography Open Database"}, "ground_state": {"method": "r²SCAN", "program": "dft", "energy_above_hull_meV_per_atom": 0, "band_gap_eV": 3.15, "band_gap_with_spin_orbit_eV": 3.07, "magnetic_order": "none"}, "notes_on_the_results": {"notes": ["With 2% less and more volume (steps of 0.02 in ln V), and the shape and atoms relaxed, the pressure changes by +1.00 and −0.84 GPa, which is a bulk modulus of 46.0 GPa. Each 1% of volume changes a by 0.38%, b by 0.41% and c by 0.29%, and the angles too.", "The r²SCAN gap changes by −30 meV when squeezed and by +33 meV when stretched, so dE/d ln V is 1.59 eV and dE/dP is −34.6 meV per GPa.", "The least direct gap changes by −25 meV when squeezed and by +31 meV when stretched, so its dE/d ln V is 1.42 eV and its dE/dP is −30.8 meV per GPa."]}, "run_times": {"this_property": ["r²SCAN relaxation in a fixed cell, 7 runs (44 atoms, 72 k-points): from 48 s (1 step) to 3.2 min (6 steps) on 16 vCPUs (Intel Xeon), summing to 13 min.", "r²SCAN single point with band energies, 3 runs (44 atoms, 18 k-points): from 23 s (bands at 42 k-points) to 42 s (bands at 41 k-points) on 16 vCPUs (Intel Xeon), summing to 95 s.", "Together these used 3.8 vCPU-hours."]}}